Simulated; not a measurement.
{"series": "Sb adatoms at steps of Os", "what_changes": "the step", "about": "These values are gathered from the members' own records, and the series may have further members that aren't given here. A pair of members is compared in the methods that have both. The methods disagree on it if two put it in opposite orders, each by more than any stated margin, and it's otherwise too close to tell if one is within that margin. Signs are counted likewise. A percentage is null where the mean size is within the margin. Agreement between methods doesn't show that they're right.", "quantities": [{"quantity": "barrier for hopping along the step's foot, in eV", "methods_and_checks": ["Plane-wave PAW in the DFT code. Sites and paths were searched on a learned potential that was corrected to each member's first method, and were converged in every semilocal one, while any hybrid's values are single points. The steps lie only four to six rows apart, and wider terraces weren't tried. That, the slab's thinness and its k-mesh can each move a small value by a large part of itself. A barrier for hopping is the highest saddle on the lowest route that was found from the adatom's lowest site to a copy of it, less that site's energy. Against 5 measured barriers along steps, r²SCAN+rVV10's median error is 35% (0.27 eV), and against 10 measured Ehrlich–Schwoebel barriers it is 0.15 eV (120% of their mean size), with 0.68 eV the worst. PBEsol's are 39% and 136%, and RPBE's 30% and 98%. Always guessing the median measured value would err by 18% and 0.05 eV (44%), so both miss our marks. It was noticed afterwards that one measured descent probably counts from a trap at the step's brink. Counted so, r²SCAN+rVV10's median error falls to 0.10 eV (85%), which still misses. Real steps have kinks, at which descent can be easier."], "members": [{"member": "a B step (with a triangular microfacet) of Os(0001)", "r²SCAN+rVV10": 0.579, "PBEsol": 0.582, "RPBE": 0.496}, {"member": "an A step (with a square microfacet) of Os(0001)", "r²SCAN+rVV10": 0.735, "PBEsol": 0.715, "RPBE": 0.659}], "agreement": {"margin": 0.02, "all methods": {"on_each_member's_sign": {"agree": 2, "disagree": 0}, "on_each_pair's_order": {"agree": 1, "disagree": 0}}, "PBEsol against r²SCAN+rVV10": {"on_each_member's_sign": {"agree": 2, "disagree": 0}, "on_each_pair's_order": {"agree": 1, "disagree": 0}, "mean_difference": -0.0085, "mean_absolute_difference_as_percent_of_the_mean_size": 1.8, "mean_absolute_difference_in_changes_between_members_as_percent_of_their_mean_size": 14.7}, "RPBE against r²SCAN+rVV10": {"on_each_member's_sign": {"agree": 2, "disagree": 0}, "on_each_pair's_order": {"agree": 1, "disagree": 0}, "mean_difference": -0.0795, "mean_absolute_difference_as_percent_of_the_mean_size": 12.1, "mean_absolute_difference_in_changes_between_members_as_percent_of_their_mean_size": 4.5}}}, {"quantity": "Ehrlich–Schwoebel barrier, by a hop, in eV", "methods_and_checks": ["Plane-wave PAW in the DFT code. Sites and paths were searched on a learned potential that was corrected to each member's first method, and were converged in every semilocal one, while any hybrid's values are single points. The steps lie only four to six rows apart, and wider terraces weren't tried. That, the slab's thinness and its k-mesh can each move a small value by a large part of itself. An Ehrlich–Schwoebel barrier is the descent's saddle less that of the terrace's hop. Against 5 measured barriers along steps, r²SCAN+rVV10's median error is 35% (0.27 eV), and against 10 measured Ehrlich–Schwoebel barriers it is 0.15 eV (120% of their mean size), with 0.68 eV the worst. PBEsol's are 39% and 136%, and RPBE's 30% and 98%. Always guessing the median measured value would err by 18% and 0.05 eV (44%), so both miss our marks. It was noticed afterwards that one measured descent probably counts from a trap at the step's brink. Counted so, r²SCAN+rVV10's median error falls to 0.10 eV (85%), which still misses. Real steps have kinks, at which descent can be easier."], "members": [{"member": "a B step (with a triangular microfacet) of Os(0001)", "r²SCAN+rVV10": 0.182, "PBEsol": 0.208, "RPBE": 0.15}, {"member": "an A step (with a square microfacet) of Os(0001)", "r²SCAN+rVV10": -0.114, "PBEsol": -0.066, "RPBE": -0.161}], "agreement": {"margin": 0.02, "all methods": {"on_each_member's_sign": {"agree": 2, "disagree": 0}, "on_each_pair's_order": {"agree": 1, "disagree": 0}}, "PBEsol against r²SCAN+rVV10": {"on_each_member's_sign": {"agree": 2, "disagree": 0}, "on_each_pair's_order": {"agree": 1, "disagree": 0}, "mean_difference": 0.037, "mean_absolute_difference_as_percent_of_the_mean_size": 25.0, "mean_absolute_difference_in_changes_between_members_as_percent_of_their_mean_size": 7.4}, "RPBE against r²SCAN+rVV10": {"on_each_member's_sign": {"agree": 2, "disagree": 0}, "on_each_pair's_order": {"agree": 1, "disagree": 0}, "mean_difference": -0.0395, "mean_absolute_difference_as_percent_of_the_mean_size": 26.7, "mean_absolute_difference_in_changes_between_members_as_percent_of_their_mean_size": 5.1}}}, {"quantity": "energy at the step's foot, from the terrace, in eV", "methods_and_checks": ["Plane-wave PAW in the DFT code. Sites and paths were searched on a learned potential that was corrected to each member's first method, and were converged in every semilocal one, while any hybrid's values are single points. The steps lie only four to six rows apart, and wider terraces weren't tried. That, the slab's thinness and its k-mesh can each move a small value by a large part of itself. It is negative where the step's foot binds the adatom more strongly than the terrace does. It wasn't checked against measurements."], "members": [{"member": "a B step (with a triangular microfacet) of Os(0001)", "r²SCAN+rVV10": -0.505, "PBEsol": -0.577, "RPBE": -0.381}, {"member": "an A step (with a square microfacet) of Os(0001)", "r²SCAN+rVV10": -1.264, "PBEsol": -1.253, "RPBE": -1.064}], "agreement": {"margin": 0.02, "all methods": {"on_each_member's_sign": {"agree": 2, "disagree": 0}, "on_each_pair's_order": {"agree": 1, "disagree": 0}}, "PBEsol against r²SCAN+rVV10": {"on_each_member's_sign": {"agree": 2, "disagree": 0}, "on_each_pair's_order": {"agree": 1, "disagree": 0}, "mean_difference": -0.0305, "mean_absolute_difference_as_percent_of_the_mean_size": 4.7, "mean_absolute_difference_in_changes_between_members_as_percent_of_their_mean_size": 10.9}, "RPBE against r²SCAN+rVV10": {"on_each_member's_sign": {"agree": 2, "disagree": 0}, "on_each_pair's_order": {"agree": 1, "disagree": 0}, "mean_difference": 0.162, "mean_absolute_difference_as_percent_of_the_mean_size": 18.3, "mean_absolute_difference_in_changes_between_members_as_percent_of_their_mean_size": 10.0}}}, {"quantity": "adsorption energy at the step's foot, in eV", "methods_and_checks": ["Plane-wave PAW in the DFT code. Sites and paths were searched on a learned potential that was corrected to each member's first method, and were converged in every semilocal one, while any hybrid's values are single points. The steps lie only four to six rows apart, and wider terraces weren't tried. That, the slab's thinness and its k-mesh can each move a small value by a large part of itself. An adsorption energy is from the clean slab and the free atom, and is negative where the atom binds. Against 26 measured adsorption energies of metal atoms, nearly all on metals, r²SCAN+rVV10's median error is 26% (0.53 eV; always guessing the measured median gives 15%), and it binds too strongly in 21. That misses our mark of 10%."], "members": [{"member": "a B step (with a triangular microfacet) of Os(0001)", "r²SCAN+rVV10": -5.219, "PBEsol": -5.466, "RPBE": -4.315}, {"member": "an A step (with a square microfacet) of Os(0001)", "r²SCAN+rVV10": -5.862, "PBEsol": -6.029, "RPBE": -4.885}], "agreement": {"margin": 0.02, "all methods": {"on_each_member's_sign": {"agree": 2, "disagree": 0}, "on_each_pair's_order": {"agree": 1, "disagree": 0}}, "PBEsol against r²SCAN+rVV10": {"on_each_member's_sign": {"agree": 2, "disagree": 0}, "on_each_pair's_order": {"agree": 1, "disagree": 0}, "mean_difference": -0.207, "mean_absolute_difference_as_percent_of_the_mean_size": 3.7, "mean_absolute_difference_in_changes_between_members_as_percent_of_their_mean_size": 12.4}, "RPBE against r²SCAN+rVV10": {"on_each_member's_sign": {"agree": 2, "disagree": 0}, "on_each_pair's_order": {"agree": 1, "disagree": 0}, "mean_difference": 0.941, "mean_absolute_difference_as_percent_of_the_mean_size": 17.0, "mean_absolute_difference_in_changes_between_members_as_percent_of_their_mean_size": 11.4}}}]}